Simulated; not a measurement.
{"material": "amorphous Al₅₄Si₂₈B₁₈ oxide", "family": "silicate glasses and oxynitrides", "design": {"base": "Al", "second": "Si", "second_percent": 28, "third": "B", "third_percent": 18, "fourth": null, "fourth_percent": 0, "nitrogen": 0}, "nominal_atomic_percent": {"Al": 20.45, "B": 6.82, "O": 62.12, "Si": 10.61}, "method": "One cell of this glass, which learned potentials quenched from the melt and DFT then relaxed. One cell's values scatter about the glass's. Springs kept the hot anions from pairing. So fast a quench leaves more disorder than a real glass has, and the composition may really crystallise or unmix. VASP then calculated the cells in r²SCAN+rVV10 at one k-point, without spin. A cell counts as relaxed if no force is over 0.15 eV/Å. A learned potential proposes how the ions follow a strain or a field, and directions in which it slides are pinned. That can leave one cell's modulus a fifth too high. The moduli are Voigt's averages, an upper bound. Neighbours are counted within 1.32 times the cation's usual distance to its three nearest anions, and their means are over the cations. The mean bond length averages each kind of bond's median. The formation energy is from the elements' crystals and molecules, whose runs had their own cutoff and k-meshes, with no correction. The electrons' responses are plain r²SCAN's. The spectrum is of independent electrons on a finer mesh, with the empty bands raised by HSE06's shift. Tauc's line is fitted where α is 30,000 to 200,000 per cm, and no gap is given where it ends well below the cells' lowest transitions. The index is at 633 nm, from ε∞ in a finite field, with that spectrum's dispersion.", "check_against_measurements": {"summary": "Against measurements on dense films and bulk glasses of oxides and oxynitrides, this method's mean error, and its root-mean-square error in a change, were: density 1% low and 5% (45 cases); Young's modulus 18% low and 21% (29 cases); index 1% high and 3% (34 cases); dielectric constant κ 3% low and 37% (76 cases); Tauc gap 13% low and 23% (31 cases, and 1 with no value). Over amorphous materials of all sorts, they were 1% high and 2% for 50 bond lengths, and 1% high and 13% for 53 coordination numbers. No formation energy or thermal conductivity was compared.", "properties": {"density": {"bar": "met", "least_change_taken_as_resolved": "12%"}, "Young's modulus": {"bar": "missed, with an error in a change of 21% (23% among films), against a bar of 11% and 64% for predicting no change", "least_change_taken_as_resolved": "26%"}, "refractive index": {"bar": "missed, with an error in a change of 4.1% among films, against a bar of 3.5% and 19% for predicting no change", "least_change_taken_as_resolved": "7%"}, "dielectric constant κ": {"bar": "missed, with an error in a change of 37% (45% among films), against a bar of 15% and 90% for predicting no change", "least_change_taken_as_resolved": "45%"}, "Tauc gap": {"bar": "missed, with an error in a change of 23%, against a bar of 9% and 39% for predicting no change", "least_change_taken_as_resolved": "26%"}, "mean bond length": {"bar": "missed, with an error in a change of 2.7% among films, against a bar of 2% and 22% for predicting no change", "least_change_taken_as_resolved": "4%"}, "mean coordination number": {"bar": "missed, with an error in a change of 13% (15% among films), against a bar of 10% and 69% for predicting no change", "least_change_taken_as_resolved": "17%"}}}, "atoms_in_the_cell": {"Al": 21, "B": 7, "O": 64, "Si": 11}, "density_g_per_cm3": 2.351, "youngs_modulus_gpa": 76.821, "mean_coordination": 3.923, "mean_bond_length_angstrom": 1.682, "formation_energy_ev_per_atom": -2.965, "static_dielectric_constant": 4.884, "refractive_index": 1.519, "tauc_gap_ev": 6.327, "bulk_modulus_gpa": 51.393, "shear_modulus_gpa": 30.707, "electronic_dielectric_constant": 2.279, "hse06_gap_between_levels_at_gamma_ev": 5.589, "failures": [], "structure_from_the_learned_potential": {"cubic_cell_side_angstrom": 11.169, "positions_angstrom": {"Al": [[9.069, 3.567, 4.731], [7.557, 2.238, 8.381], [0.8, 7.758, 5.348], [8.452, 2.687, 0.415], [6.267, 5.154, 7.885], [8.773, 5.001, 7.024], [0.46, 4.682, 6.0], [9.107, 10.595, 7.742], [5.486, 1.844, 10.558], [2.673, 0.009, 6.246], [7.611, 9.538, 2.072], [5.256, 11.024, 5.477], [10.329, 1.768, 9.567], [0.402, 6.452, 8.296], [6.969, 8.251, 4.873], [0.701, 4.929, 3.381], [2.326, 2.222, 10.345], [4.642, 0.514, 8.586], [3.171, 5.628, 1.299], [0.244, 6.581, 0.413], [2.944, 8.301, 1.154]], "B": [[10.113, 8.888, 1.079], [9.906, 4.543, 1.979], [0.153, 1.237, 0.45], [0.936, 3.782, 8.581], [8.569, 0.928, 5.898], [2.166, 8.618, 7.599], [2.273, 3.096, 2.063]], "O": [[8.845, 8.942, 8.223], [1.042, 4.907, 7.613], [10.041, 4.041, 6.166], [2.27, 4.512, 2.461], [7.622, 6.321, 7.972], [1.38, 10.539, 3.703], [3.815, 2.888, 4.821], [9.933, 6.459, 7.503], [0.537, 0.634, 1.576], [5.231, 1.941, 2.699], [2.11, 2.167, 3.041], [8.001, 4.925, 5.293], [6.593, 8.357, 1.354], [10.614, 8.759, 5.058], [9.064, 9.729, 1.15], [6.419, 5.903, 0.316], [0.865, 1.213, 10.42], [6.369, 3.295, 11.023], [11.01, 5.398, 1.794], [0.514, 6.204, 9.94], [10.123, 7.705, 0.457], [1.789, 1.39, 5.704], [6.314, 6.748, 4.245], [0.511, 6.056, 4.821], [2.272, 2.826, 0.788], [0.15, 9.231, 1.763], [8.226, 7.781, 5.975], [1.865, 6.857, 1.126], [5.961, 1.416, 5.116], [8.236, 8.985, 3.746], [5.168, 7.8, 10.238], [10.08, 4.06, 3.326], [8.552, 2.287, 9.796], [10.888, 3.24, 8.733], [5.797, 0.628, 0.511], [2.274, 8.249, 4.619], [10.195, 0.304, 8.657], [5.571, 5.296, 6.332], [9.023, 4.234, 1.075], [3.328, 9.348, 2.432], [5.316, 4.886, 9.239], [10.17, 1.928, 0.291], [9.041, 10.723, 5.817], [6.024, 4.004, 4.054], [4.115, 4.583, 0.34], [2.968, 9.103, 10.821], [2.08, 3.418, 9.126], [4.23, 0.465, 6.92], [7.574, 3.856, 7.72], [4.801, 10.077, 9.075], [3.611, 10.569, 4.808], [6.693, 10.838, 2.754], [1.993, 9.86, 7.116], [7.751, 1.873, 1.759], [8.754, 1.892, 5.022], [1.17, 7.649, 7.17], [6.115, 9.573, 5.537], [4.285, 7.049, 1.389], [3.111, 8.14, 8.435], [8.088, 0.985, 7.203], [6.077, 1.502, 8.893], [1.266, 3.753, 4.775], [10.037, 10.848, 3.472], [3.842, 1.49, 9.893]], "Si": [[2.696, 9.596, 3.845], [0.216, 10.625, 2.602], [5.29, 2.553, 4.194], [9.494, 9.735, 4.506], [5.561, 4.702, 10.811], [4.032, 8.822, 9.655], [2.281, 2.458, 4.631], [8.6, 7.555, 7.483], [6.394, 1.022, 1.954], [6.386, 5.316, 4.949], [5.712, 7.344, 0.548]]}}, "structure_relaxed_by_dft": {"cubic_cell_side_angstrom": 11.174, "positions_angstrom": {"Al": [[9.079, 3.572, 4.732], [7.561, 2.233, 8.39], [0.805, 7.762, 5.339], [8.455, 2.681, 0.417], [6.284, 5.148, 7.895], [8.791, 4.991, 7.031], [0.464, 4.692, 5.991], [9.114, 10.604, 7.735], [5.486, 1.837, 10.565], [2.676, 0.008, 6.24], [7.61, 9.542, 2.092], [5.259, 11.021, 5.481], [10.33, 1.775, 9.576], [0.41, 6.46, 8.295], [6.979, 8.252, 4.886], [0.7, 4.93, 3.375], [2.328, 2.223, 10.347], [4.641, 0.525, 8.584], [3.163, 5.635, 1.299], [0.237, 6.573, 0.418], [2.931, 8.312, 1.143]], "B": [[10.107, 8.889, 1.097], [9.905, 4.536, 1.974], [0.156, 1.243, 0.456], [0.922, 3.786, 8.585], [8.56, 0.936, 5.895], [2.178, 8.619, 7.589], [2.275, 3.094, 2.06]], "O": [[8.851, 8.955, 8.223], [1.026, 4.909, 7.613], [10.055, 4.038, 6.161], [2.272, 4.52, 2.457], [7.636, 6.317, 7.983], [1.385, 10.557, 3.71], [3.828, 2.903, 4.821], [9.945, 6.462, 7.503], [0.541, 0.646, 1.586], [5.232, 1.943, 2.696], [2.13, 2.17, 3.047], [8.013, 4.924, 5.304], [6.592, 8.364, 1.366], [10.624, 8.77, 5.065], [9.058, 9.737, 1.163], [6.419, 5.908, 0.334], [0.864, 1.218, 10.422], [6.368, 3.286, 11.049], [11.019, 5.384, 1.782], [0.51, 6.217, 9.946], [10.118, 7.693, 0.495], [1.8, 1.399, 5.713], [6.328, 6.753, 4.249], [0.516, 6.065, 4.812], [2.26, 2.823, 0.782], [0.145, 9.248, 1.772], [8.232, 7.779, 5.982], [1.857, 6.862, 1.134], [5.964, 1.407, 5.114], [8.239, 8.993, 3.756], [5.179, 7.813, 10.24], [10.087, 4.062, 3.327], [8.549, 2.283, 9.809], [10.875, 3.254, 8.753], [5.792, 0.615, 0.512], [2.276, 8.261, 4.606], [10.195, 0.324, 8.648], [5.588, 5.294, 6.341], [9.018, 4.229, 1.07], [3.32, 9.369, 2.411], [5.345, 4.882, 9.259], [10.169, 1.923, 0.291], [9.049, 10.731, 5.822], [6.041, 4.002, 4.056], [4.12, 4.586, 0.357], [2.951, 9.084, 10.801], [2.073, 3.415, 9.125], [4.236, 0.465, 6.915], [7.585, 3.849, 7.725], [4.786, 10.093, 9.081], [3.621, 10.577, 4.802], [6.686, 10.84, 2.766], [2.005, 9.869, 7.121], [7.755, 1.856, 1.758], [8.747, 1.9, 5.021], [1.173, 7.656, 7.163], [6.12, 9.57, 5.559], [4.274, 7.062, 1.373], [3.136, 8.132, 8.414], [8.077, 0.981, 7.204], [6.077, 1.503, 8.902], [1.275, 3.763, 4.77], [10.044, 10.863, 3.482], [3.845, 1.496, 9.894]], "Si": [[2.701, 9.61, 3.834], [0.218, 10.644, 2.611], [5.3, 2.553, 4.193], [9.501, 9.745, 4.514], [5.57, 4.7, 10.834], [4.032, 8.82, 9.643], [2.293, 2.469, 4.639], [8.609, 7.555, 7.492], [6.393, 1.015, 1.955], [6.402, 5.317, 4.956], [5.713, 7.354, 0.55]]}}, "run_times": ["melt and quench on the learned potential PET-MAD-S 1.6 (with VASP's single points, to correct its pressure), 5 runs (103 atoms): 3,264 to 7,082 s each on 4 vCPUs (AMD EPYC, Intel Xeon).", "r²SCAN+rVV10 relaxation in VASP, 6 runs (100 to 103 atoms): 248 to 486 s each on 16 vCPUs (AMD EPYC, Intel Xeon).", "r²SCAN response to a field in VASP, 4 runs (103 atoms): 761 to 1,154 s each on 16 vCPUs (AMD EPYC, Intel Xeon).", "r²SCAN+rVV10 force constants in VASP, 4 runs (103 atoms): 400 to 568 s each on 16 vCPUs (AMD EPYC, Intel Xeon).", "r²SCAN+rVV10 elastic constants in VASP, 6 runs (100 to 103 atoms): 514 to 1,048 s each on 16 vCPUs (AMD EPYC, Intel Xeon).", "HSE06 levels in VASP, 4 runs (103 atoms): 121 to 152 s each on 16 vCPUs (AMD EPYC, Intel Xeon).", "r²SCAN optical spectrum in VASP, 4 runs (103 atoms): 344 to 487 s each on 16 vCPUs (AMD EPYC, Intel Xeon).", "r²SCAN response to a field in VASP (again, by damped steps, as the Born charges had missed their sum rule) (103 atoms): 2,002 s on 16 vCPUs (AMD EPYC).", "melt and quench on the learned potential PET-MAD-S 1.6 (100 atoms): 6,845 s on 4 vCPUs (AMD EPYC)."]}